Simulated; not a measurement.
{"formula": "Y5Sn2Si2", "space_group": "Cmce", "property": "Mössbauer parameters", "of": {"nucleus": "119Sn"}, "method": {"name": "r²SCAN", "program": "dft", "known_error": "In our tests its isomer shifts missed 27 measured ones by 0.12 mm/s on average, and its splittings were typically a quarter off, and too large for tin(II)."}, "notes": ["The parameters are for atoms at rest. Velocities are for the γ ray of 23.87 keV. The splitting has the sign of eQVzz, for the excited level's tabulated quadrupole moment Q of −132 mb (Stone, IAEA, INDC(NDS)-0833, 2021).", "The isomer shift is against CaSnO₃ or SnO₂, from the density at the nucleus by a straight line that is fitted to the measured shifts of 27 sites. How well it ranks similar crystals hasn't been tested.", "Spin–orbit coupling is left out, which can move the gradients at and beside Sn. In our tests it moved some heavy elements' by next to nothing, and Bi's in Bi₂Se₃ by over half."], "structure": {"cell": {"a": 15.234, "b": 7.865, "c": 7.833}, "sites": [["Y", "4a", 0, 0, 0], ["Y", "16g", 0.1289, 0.1723, 0.3286], ["Sn", "8d", 0.2096, 0, 0], ["Si", "8f", 0, 0.1244, 0.6245]], "relaxed_in": "r²SCAN", "starting_structure": "a calculated one from the Alexandria database"}, "values": {"sites": {"Sn": {"isomer_shift_mm_per_s": 1.92, "quadrupole_splitting_mm_per_s": -1.13, "Vzz_1e21_V_per_m2": 13.4, "asymmetry": 0.3, "Vzz_axis": "at 89° to its shortest bond (to Y)"}}}, "ground_state": {"method": "r²SCAN", "program": "dft", "energy_above_hull_meV_per_atom": 33, "magnetic_order": "none"}, "notes_on_the_results": {"notes": ["By Löwdin's projections, Sn's valence shell holds 1.39 s and 3.27 p electrons, of which the p orbital along the axis of Vzz holds 1.00 electrons, and the two across it 1.14 each on average. These counts move charge from anions to cations, so they compare only between sites with like neighbours, and to about 0.03 electron. In our tests an imbalance of under 0.2 electron followed the gradient poorly. In a few test crystals an s electron was worth about +3.6 mm/s of shift, and a p electron −0.4."]}, "run_times": {"this_property": ["r²SCAN single point with electric field gradients, 2 runs (18 atoms): 11 s (200 k-points) and 21 s (448 k-points) on 16 vCPUs (AMD EPYC).", "r²SCAN single point (18 atoms, 200 k-points): 20 s on 16 vCPUs (AMD EPYC).", "Together these used 14 vCPU-minutes."]}}